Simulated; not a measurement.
{"formula": "SnC2O4", "space_group": "C2/c", "property": "spin–orbit splittings at the band edges", "method": {"name": "r²SCAN with spin–orbit coupling", "program": "dft", "known_error": "In our tests on 11 semiconductors with no atom heavier than tellurium, r²SCAN's split-off energies were typically 5% under the measured ones (in Carrier and Wei, arXiv:cond-mat/0403409), while its gaps are usually too narrow, and its spin splittings have had only one test against measurement (Sakano et al., arXiv:1205.3005)."}, "notes": ["The bands, and so the gap, were made self-consistent with spin–orbit coupling, with no atom moved.", "The crystal has an inversion, which with time reversal keeps every level twofold, so no band's spins are split.", "Coordinates of k are in the reciprocal axes of the conventional cell.", "The remaining notes are on the crystal's structure and ground state.", "The gap in r²SCAN+rVV10 is typically 20 to 30% too narrow, by our tests."], "structure": {"cell": {"a": 10.261, "b": 5.421, "c": 8.166, "beta": 124.76}, "sites": [["Sn", "4e", 0, 0.1245, 0.25], ["C", "8f", 0.1975, 0.2979, 0.0327], ["O", "8f", 0.066, 0.1904, 0.9596], ["O", "8f", 0.2481, 0.4735, 0.152]], "relaxed_in": "r²SCAN+rVV10", "starting_structure": "a calculated one from the Materials Project"}, "values": {"r²SCAN_gap_without_the_coupling_eV": 2.84, "r²SCAN_gap_with_the_coupling_eV": 2.84, "valence_top_at": "near k = (0.81, 0, −0.15)", "conduction_bottom_at": "near k = (1, 0.27, 0)", "valence_spin_splitting_meV": 0, "valence_spin_splitting_coefficient_α_eV_Å": 0, "conduction_spin_splitting_meV": 0, "conduction_spin_splitting_coefficient_α_eV_Å": 0}, "ground_state": {"method": "r²SCAN+rVV10", "program": "dft", "energy_above_hull_meV_per_atom": 170, "magnetic_order": "none"}, "notes_on_the_results": {"notes": ["Without the coupling, neither edge is a threefold level that lies clear of the other bands, so no split-off energy is given."]}, "run_times": {"this_property": ["r²SCAN single point (14 atoms, 60 k-points): 5 s on 4 vCPUs (AMD EPYC).", "r²SCAN single point (14 atoms, 240 k-points): 5 s on 16 vCPUs (AMD EPYC).", "r²SCAN single point with band energies (14 atoms, 60 k-points, bands at 107 k-points): 6 s on 16 vCPUs (AMD EPYC).", "r²SCAN single point with band energies, 2 runs (14 atoms, 60 k-points): 6 s (bands at 15 k-points) and 8 s (bands at 39 k-points) on 4 vCPUs (AMD EPYC).", "r²SCAN+SOC single point with band energies (14 atoms, 60 k-points, with a search for the band edges): 1.9 min on 16 vCPUs (AMD EPYC).", "Together these used 35 vCPU-minutes."]}}